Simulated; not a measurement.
{"material": "amorphous Si₇₆Al₂₄ oxynitride with 72% N", "family": "silicate glasses and oxynitrides", "design": {"base": "Si", "second": "Al", "second_percent": 24, "third": null, "third_percent": 0, "fourth": null, "fourth_percent": 0, "nitrogen": 72}, "nominal_atomic_percent": {"Al": 10.07, "N": 41.78, "O": 16.25, "Si": 31.9}, "method": "One cell of this glass, which learned potentials quenched from the melt and DFT then relaxed. One cell's values scatter about the glass's. Springs kept the hot anions from pairing. So fast a quench leaves more disorder than a real glass has, and the composition may really crystallise or unmix. VASP then calculated the cells in r²SCAN+rVV10 at one k-point, without spin. A cell counts as relaxed if no force is over 0.15 eV/Å. A learned potential proposes how the ions follow a strain or a field, and directions in which it slides are pinned. That can leave one cell's modulus a fifth too high. The moduli are Voigt's averages, an upper bound. Neighbours are counted within 1.32 times the cation's usual distance to its three nearest anions, and their means are over the cations. The mean bond length averages each kind of bond's median. The formation energy is from the elements' crystals and molecules, whose runs had their own cutoff and k-meshes, with no correction. The electrons' responses are plain r²SCAN's. The spectrum is of independent electrons on a finer mesh, with the empty bands raised by HSE06's shift. Tauc's line is fitted where α is 30,000 to 200,000 per cm, and no gap is given where it ends well below the cells' lowest transitions. The index is at 633 nm, from ε∞ in a finite field, with that spectrum's dispersion.", "check_against_measurements": {"summary": "Against measurements on dense films and bulk glasses of oxides and oxynitrides, this method's mean error, and its root-mean-square error in a change, were: density 1% low and 5% (45 cases); Young's modulus 18% low and 21% (29 cases); index 1% high and 3% (34 cases); dielectric constant κ 3% low and 37% (76 cases); Tauc gap 13% low and 23% (31 cases, and 1 with no value). Over amorphous materials of all sorts, they were 1% high and 2% for 50 bond lengths, and 1% high and 13% for 53 coordination numbers. No formation energy or thermal conductivity was compared.", "properties": {"density": {"bar": "met", "least_change_taken_as_resolved": "12%"}, "Young's modulus": {"bar": "missed, with an error in a change of 21% (23% among films), against a bar of 11% and 64% for predicting no change", "least_change_taken_as_resolved": "26%"}, "refractive index": {"bar": "missed, with an error in a change of 4.1% among films, against a bar of 3.5% and 19% for predicting no change", "least_change_taken_as_resolved": "7%"}, "dielectric constant κ": {"bar": "missed, with an error in a change of 37% (45% among films), against a bar of 15% and 90% for predicting no change", "least_change_taken_as_resolved": "45%"}, "Tauc gap": {"bar": "missed, with an error in a change of 23%, against a bar of 9% and 39% for predicting no change", "least_change_taken_as_resolved": "26%"}, "mean bond length": {"bar": "missed, with an error in a change of 2.7% among films, against a bar of 2% and 22% for predicting no change", "least_change_taken_as_resolved": "4%"}, "mean coordination number": {"bar": "missed, with an error in a change of 13% (15% among films), against a bar of 10% and 69% for predicting no change", "least_change_taken_as_resolved": "17%"}}}, "atoms_in_the_cell": {"Al": 10, "N": 42, "O": 16, "Si": 32}, "density_g_per_cm3": 2.936, "youngs_modulus_gpa": 159.51, "mean_coordination": 4.0, "mean_bond_length_angstrom": 1.749, "formation_energy_ev_per_atom": -1.588, "static_dielectric_constant": 9.11, "refractive_index": 1.912, "tauc_gap_ev": 4.58, "bulk_modulus_gpa": 101.482, "shear_modulus_gpa": 64.421, "electronic_dielectric_constant": 3.563, "hse06_gap_between_levels_at_gamma_ev": 3.91, "failures": [], "structure_from_the_learned_potential": {"cubic_cell_side_angstrom": 10.461, "positions_angstrom": {"Al": [[3.876, 7.591, 3.412], [4.255, 3.374, 7.738], [8.679, 0.163, 2.806], [6.974, 1.998, 9.95], [9.589, 0.86, 8.466], [6.757, 7.611, 1.234], [9.529, 9.208, 0.492], [2.711, 5.041, 2.226], [2.838, 4.961, 5.376], [7.751, 5.509, 6.471]], "N": [[10.18, 4.04, 7.548], [6.835, 0.299, 2.927], [0.719, 2.31, 3.131], [2.946, 6.992, 1.842], [9.736, 5.033, 10.043], [6.109, 0.584, 0.213], [6.324, 4.55, 2.995], [9.236, 6.426, 5.918], [5.245, 8.263, 0.335], [3.968, 5.134, 7.167], [3.106, 9.153, 3.963], [8.143, 6.522, 3.52], [9.944, 0.332, 6.748], [1.004, 5.259, 1.693], [6.352, 9.494, 8.449], [3.268, 3.919, 3.774], [1.261, 5.68, 5.931], [6.313, 6.078, 5.545], [8.91, 9.463, 4.287], [0.497, 7.996, 0.491], [8.438, 2.209, 8.896], [6.495, 3.552, 0.299], [1.104, 9.519, 8.629], [4.568, 5.701, 9.882], [8.999, 3.762, 1.895], [8.098, 7.647, 9.693], [0.033, 7.209, 3.253], [9.806, 0.381, 1.411], [3.085, 1.131, 4.15], [1.813, 3.159, 5.745], [2.764, 7.27, 9.391], [0.342, 6.818, 8.28], [3.809, 6.43, 4.783], [4.059, 4.228, 1.461], [7.388, 0.776, 5.834], [0.928, 2.76, 0.453], [9.88, 4.263, 4.536], [3.937, 3.01, 9.5], [4.017, 9.988, 8.774], [1.935, 4.575, 9.06], [7.709, 3.621, 6.54], [2.319, 10.44, 6.636]], "O": [[8.317, 8.573, 1.816], [8.305, 8.783, 6.964], [5.75, 7.255, 2.864], [7.472, 5.876, 0.83], [1.891, 1.57, 8.81], [1.99, 0.41, 1.684], [8.582, 1.856, 3.737], [5.5, 2.263, 7.389], [4.749, 7.719, 7.155], [0.671, 8.374, 6.062], [8.907, 9.949, 9.36], [5.132, 2.143, 2.42], [4.347, 10.23, 1.921], [4.785, 10.062, 6.014], [7.833, 5.205, 8.408], [6.029, 2.482, 4.78]], "Si": [[9.605, 5.951, 4.291], [6.525, 6.085, 3.84], [6.695, 2.32, 6.308], [3.264, 5.712, 8.751], [0.269, 6.886, 6.551], [9.653, 3.075, 3.374], [0.473, 4.157, 5.975], [8.628, 10.037, 5.902], [0.798, 9.736, 6.88], [1.179, 7.928, 9.356], [2.193, 2.961, 9.697], [7.895, 8.845, 8.538], [2.502, 0.095, 8.361], [3.045, 10.455, 2.852], [4.845, 4.109, 0.028], [7.018, 1.3, 4.241], [4.771, 6.431, 6.143], [2.166, 2.556, 4.206], [8.586, 3.615, 7.965], [1.015, 6.983, 1.807], [3.919, 7.145, 0.252], [10.413, 4.194, 0.923], [4.778, 3.649, 2.857], [7.349, 4.331, 1.592], [5.635, 0.729, 1.846], [4.985, 9.306, 7.444], [8.332, 6.017, 9.808], [0.37, 5.148, 8.709], [8.964, 8.047, 3.343], [5.364, 9.722, 9.863], [3.317, 10.276, 5.269], [0.702, 1.401, 1.614]]}}, "structure_relaxed_by_dft": {"cubic_cell_side_angstrom": 10.441, "positions_angstrom": {"Al": [[3.898, 7.582, 3.385], [4.156, 3.344, 7.675], [8.668, 0.137, 2.787], [7.003, 1.987, 9.987], [9.563, 0.838, 8.443], [6.785, 7.609, 1.145], [9.54, 9.212, 0.501], [2.725, 5.051, 2.24], [2.835, 4.957, 5.365], [7.722, 5.497, 6.472]], "N": [[10.15, 4.034, 7.544], [6.837, 0.312, 2.907], [0.733, 2.305, 3.137], [2.948, 6.987, 1.825], [9.724, 5.035, 10.046], [6.107, 0.575, 0.218], [6.305, 4.541, 2.993], [9.211, 6.405, 5.919], [5.236, 8.255, 0.32], [3.945, 5.136, 7.141], [3.088, 9.124, 3.952], [8.135, 6.494, 3.519], [9.913, 0.334, 6.722], [1.018, 5.255, 1.715], [6.335, 9.483, 8.423], [3.271, 3.908, 3.775], [1.251, 5.67, 5.907], [6.305, 6.093, 5.538], [8.877, 9.433, 4.281], [0.501, 7.983, 0.493], [8.435, 2.194, 8.899], [6.495, 3.551, 0.305], [1.099, 9.512, 8.612], [4.576, 5.701, 9.851], [8.987, 3.744, 1.91], [8.013, 7.628, 9.722], [0.033, 7.189, 3.25], [9.802, 0.398, 1.405], [3.076, 1.124, 4.142], [1.832, 3.151, 5.759], [2.756, 7.26, 9.374], [0.332, 6.81, 8.27], [3.806, 6.412, 4.751], [4.054, 4.228, 1.457], [7.355, 0.771, 5.825], [0.943, 2.769, 0.463], [9.856, 4.239, 4.551], [3.935, 3.015, 9.472], [4.005, 9.982, 8.752], [1.934, 4.579, 9.039], [7.644, 3.609, 6.554], [2.315, 10.43, 6.617]], "O": [[8.318, 8.584, 1.82], [8.286, 8.752, 6.958], [5.747, 7.254, 2.843], [7.471, 5.858, 0.853], [1.896, 1.589, 8.785], [2.012, 0.426, 1.66], [8.599, 1.824, 3.751], [5.379, 2.237, 7.279], [4.715, 7.707, 7.138], [0.677, 8.357, 6.052], [8.894, 9.904, 9.348], [5.081, 2.119, 2.389], [4.348, 10.17, 1.929], [4.776, 10.032, 5.984], [7.826, 5.203, 8.399], [6.02, 2.481, 4.728]], "Si": [[9.599, 5.93, 4.298], [6.506, 6.083, 3.828], [6.637, 2.307, 6.282], [3.267, 5.712, 8.727], [0.262, 6.871, 6.542], [9.643, 3.056, 3.385], [0.475, 4.137, 5.982], [8.596, 10.01, 5.891], [0.794, 9.728, 6.857], [1.177, 7.918, 9.337], [2.199, 2.971, 9.683], [7.864, 8.816, 8.531], [2.493, 0.112, 8.34], [3.041, 10.425, 2.845], [4.845, 4.107, 0.023], [7.023, 1.296, 4.226], [4.756, 6.424, 6.122], [2.174, 2.555, 4.207], [8.558, 3.589, 7.953], [1.029, 6.98, 1.811], [3.92, 7.142, 0.243], [10.405, 4.195, 0.944], [4.772, 3.629, 2.848], [7.339, 4.316, 1.607], [5.621, 0.709, 1.844], [4.969, 9.293, 7.423], [8.316, 5.996, 9.805], [0.364, 5.137, 8.7], [8.942, 8.017, 3.341], [5.347, 9.712, 9.837], [3.306, 10.248, 5.251], [0.717, 1.413, 1.612]]}}, "run_times": ["melt and quench on the learned potential PET-MAD-S 1.6 (with VASP's single points, to correct its pressure), 6 runs (98 to 100 atoms): 5,933 to 7,920 s each on 4 vCPUs (AMD EPYC).", "r²SCAN+rVV10 relaxation in VASP, 6 runs (98 to 100 atoms): 166 to 1,343 s each on 16 vCPUs (AMD EPYC).", "r²SCAN response to a field in VASP, with no result: 355 s on 16 vCPUs (AMD EPYC).", "r²SCAN+rVV10 elastic constants in VASP, 6 runs (98 to 100 atoms): 457 to 1,428 s each on 16 vCPUs (AMD EPYC, Intel Xeon).", "HSE06 levels in VASP, 4 runs (98 to 100 atoms): 102 to 1,617 s each on 16 vCPUs (AMD EPYC, Intel Xeon).", "r²SCAN optical spectrum in VASP, 4 runs (98 to 100 atoms): 340 to 830 s each on 16 vCPUs (AMD EPYC, Intel Xeon).", "r²SCAN response to a field in VASP, 3 runs (98 to 100 atoms): 431 to 857 s each on 16 vCPUs (AMD EPYC, Intel Xeon).", "r²SCAN+rVV10 force constants in VASP, 3 runs (98 to 100 atoms): 403 to 934 s each on 16 vCPUs (AMD EPYC)."]}